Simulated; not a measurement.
{"formula": "C7H5IO", "space_group": "P2_12_12_1", "property": "Bader charges", "method": {"name": "r²SCAN+rVV10, with Bader's analysis of the density", "program": "our DFT code", "known_error": "In our tests on over 100 crystals, our DFT code's and VASP's mean charges of an element differed by 0.01 e in the median, and by about 0.3 e at most, in perchlorates, where our DFT code's match a calculation with all the electrons."}, "notes": ["Sites are numbered by element in the order of the structure's list, and are given only where an element's atoms differ by 0.05 e or more.", "A Bader charge is not an oxidation state: in a salt it's usually smaller, and in an alloy it also counts how the atoms share the space.", "Our own script averages the atoms' charges, and gives any maximum of the density on a bond between two like atoms of a non-metal or metalloid to those atoms.", "The values leave out spin–orbit coupling.", "The remaining notes are on the crystal's structure and ground state.", "In a crystal of molecules, the gap in r²SCAN+rVV10 was typically 35 to 45% narrower than by G₀W₀ in our tests."], "values": {"mean_charges_e": {"C": 0.09, "H": 0.07, "O": -1.19, "I": 0.17}, "charges_of_unlike_sites_e": {"C1": -0.04, "C2": -0.27, "C3": -0.01, "C4": -0.01, "C5": 0.01, "C6": -0.03, "C7": 1.0}, "mean_basin_volumes_Å3": {"C": 10.4, "H": 6.4, "O": 18.4, "I": 40.6}}, "structure": {"cell": {"a": 4.031, "b": 11.206, "c": 14.6}, "sites": [["C", "4a", 0.0468, 0.0382, 0.4006], ["C", "4a", 0.0562, 0.0589, 0.5645], ["C", "4a", 0.1352, 0.455, 0.9264], ["C", "4a", 0.1407, 0.4345, 0.0917], ["C", "4a", 0.1444, 0.1008, 0.4784], ["C", "4a", 0.2324, 0.3942, 0.0058], ["C", "4a", 0.238, 0.4067, 0.8374], ["H", "4a", 0.1193, 0.0719, 0.3338], ["H", "4a", 0.1184, 0.4471, 0.7767], ["H", "4a", 0.1178, 0.6855, 0.4976], ["H", "4a", 0.2147, 0.3852, 0.1521], ["H", "4a", 0.2086, 0.8188, 0.9714], ["O", "4a", 0.0606, 0.6738, 0.3285], ["I", "4a", 0.2179, 0.1602, 0.6777]], "relaxed_in": "r²SCAN+rVV10", "starting_structure": "a measured one from the Crystallography Open Database"}, "ground_state": {"method": "r²SCAN+rVV10", "program": "our DFT code", "energy_above_hull_meV_per_atom": 252, "magnetic_order": "none"}, "notes_on_the_results": {"notes": ["The remaining notes are on the crystal's structure and ground state.", "Its volume ends 6% smaller than in the measured structure from which it began. The calculation leaves out thermal and zero-point expansion."]}, "run_times": {"this_property": ["Our DFT code, r²SCAN+rVV10 single point with Bader charges (56 atoms, 56 k-points): 67 s on 16 vCPUs (Intel Xeon)."]}}